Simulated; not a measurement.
{"step": "NH* + O* → OH* + N*", "face": "NiSi(010)", "about": "Part of a network of reactions for the thermal atomic layer deposition of NiSi on itself. The slab was cut from the crystal at rev-vdW-DF2's lattice (a = 5.156, b = 3.364, c = 5.600 Å), and is 6.7 Å thick, with its lowest 40% of atoms held and Ni and Si outermost. In rev-vdW-DF2 its surface energy is 16% above that of the lowest face that was tried, (111), at chemical potentials midway between those of the film's equilibria with its two neighbouring solids. In rev-vdW-DF2's tests of this slab with Cl, CO and an adatom, a finer k-mesh than the energies' moved an energy of adsorption by up to 0.01 eV (0.9%), a wider cell (where the site was the same) by 0.05 eV (3.9%), and more held layers by 0.03 eV (2.3%), where the percentages are of those energies' mean size. Large adsorbates in the wide cell also shift the top atoms sideways, by up to 0.5 Å, which those tests don't cover. ", "method": "Plane-wave PAW DFT in our DFT code. rev-vdW-DF2 made the structures and vibrations, from starts that learned potentials proposed, and r²SCAN+rVV10, optB88-vdW and RPBE are single points on those structures. optB88-vdW is close kin to rev-vdW-DF2, so their agreement shows little, and RPBE has no dispersion, so it binds large fragments too weakly. A star marks what is adsorbed. Each fragment is alone in its cell on a clean face, where a film that grows is crowded and rough. Energies are electronic, with no zero-point energy unless they say so. The slab is Ni40Si40, with its lowest 32 atoms held, in a cell of 1.16 nm² by 22.5 Å, with a dipole correction. Its k-mesh is 2×2 shifted for structures and 3×3 shifted for energies, which are extrapolated from a Gaussian smearing of 0.2 eV. Each energy had a search for lower electronic states. rev-vdW-DF2's also tested for a magnet, and the other methods have spin only where it found one. Wavenumbers are with the slab held still, so by the reduced mass the stretch of a bond to one of its atoms is too low, by up to about half where that atom is much the lighter. Reactants and products are each at their lowest found, and apart, from runs that aren't among those timed here. Atoms count as bonded within 1.22 times the sum of their covalent radii plus 0.1 Å, and hollows of different stacking aren't told apart.", "search": "The learned potential PET-MAD began 18 scans and 40 guesses with the bonds half made, and refined the lowest, which it also tried at 24 other places. Another learned potential climbed from 32 copies of the lowest tops. DFT tried 3 of the lowest paths, and a lower one may exist. Moves between sites and conformers are taken to be faster than the step. One calculator jumped between all these structures, which is the likely cause of any warning on its trajectory's energy.", "known_errors": ["Against 15 barriers of small molecules on Ru, Rh, Ir and NiAl, derived from measurements (three are those of functionals that match molecular beams, one of them RPBE), the mean absolute error was 0.41 eV (46% of the mean size) in rev-vdW-DF2, 0.50 (55%) in r²SCAN+rVV10, 0.35 (39%) in optB88-vdW and 0.16 (18%) in RPBE. On average rev-vdW-DF2 put the 7 from the gas 0.56 eV (77%) too low, the 5 splittings on the surface 0.29 eV (31%) too low and the 3 recombinations 0.28 eV (22%) too high. In rev-vdW-DF2, 29 differences between them of over 0.2 eV (0.87 on average) were 58% off, and 86% had the right sign. So rev-vdW-DF2 missed our pass mark (0.2 eV and 25%, with differences under 50% off and 85% right in sign). RPBE met it. Trends between faces are barely tested. No measured case had a halogen, a precursor or a large ligand, or was on Mo or a silicide.", "A random 162 steps were searched again on PET-MAD alone, about three times as hard and from another seed. In rev-vdW-DF2 its top was over 0.1 eV lower (about 14% of a typical barrier) in 24, and that much higher in 11. Only 10 of the lower ones were converged saddles that lead to the products, and those were at most 0.5 eV lower.", "As a test of the program alone, VASP made r²SCAN+rVV10 single points on the same structures for 1099 steps of smaller fragments without spin. Its barriers differed from our DFT code's by a mean 0.004 eV (0.6% of their mean size), and by at most 0.03."], "outcome": "The top is a saddle that was converged on DFT's forces, with a negative curvature along its mode. DFT relaxations from its two sides gave the structures before and after it. Those could stop at 0.05 eV/Å, so either may be a shelf and no true minimum.", "top_above_the_reactants_eV": {"rev-vdW-DF2": 1.56, "r²SCAN+rVV10": 1.7, "optB88-vdW": 1.63, "RPBE": 1.65, "range": "0.14 eV, 9% of their mean size (0.14 eV without RPBE)"}, "reaction_energy_eV": {"rev-vdW-DF2": 0.65, "r²SCAN+rVV10": 0.65, "optB88-vdW": 0.69, "RPBE": 0.63, "range": "0.06 eV, 9% of their mean size (0.04 eV without RPBE)", "signs": "agree"}, "rates": {"about": "By transition-state theory, at kT/h over the highest in free energy of the top and the two sides, with no tunnelling, diffusion or count of equivalent paths. Where two fragments meet, a constant is per site, and is to be multiplied by both coverages. The adsorbate's atoms vibrate harmonically on a rigid slab, with imaginary modes and those under 50 cm⁻¹ raised to that, which understates the entropy of what is loosely bound.", "°C": [200, 300, 400], "forward": {"rev-vdW-DF2_zero_point_change_to_the_top_eV": -0.14, "rev-vdW-DF2_prefactor_over_the_top_at_300_°C_per_s": "7.8e+12", "log10_rate_constant_per_s": {"rev-vdW-DF2": [-2.3, 0.4, 2.3], "r²SCAN+rVV10": [-3.8, -0.9, 1.2], "optB88-vdW": [-3.1, -0.3, 1.7], "RPBE": [-3.2, -0.4, 1.6], "range": [1.5, 1.3, 1.1], "range_without_RPBE": [1.5, 1.3, 1.1]}}, "backward": {"rev-vdW-DF2_zero_point_change_to_the_top_eV": -0.11, "rev-vdW-DF2_prefactor_over_the_top_at_300_°C_per_s": "1.8e+12", "log10_rate_constant_per_s": {"rev-vdW-DF2": [3.7, 5.2, 6.2], "r²SCAN+rVV10": [2.2, 3.9, 5.2], "optB88-vdW": [3.4, 4.9, 6.0], "RPBE": [2.6, 4.2, 5.4], "range": [1.5, 1.3, 1.0], "range_without_RPBE": [1.5, 1.3, 1.0]}}}, "in_rev-vdW-DF2": {"apart": {"NH*": "N to 1 Ni and 2 Si", "O*": "O to 2 Si", "N*": "N to 2 Ni and 2 Si", "OH*": "O to 1 Si"}, "along_the_path": {"before": {"eV_against_the_top_on_the_structures_mesh": -1.45, "parting_N1–H2_Å": 1.03, "forming_H2–O3_Å": 2.98, "bonded": "N to 1 Ni and 2 Si; O to 2 Si"}, "top": {"eV_against_the_top_on_the_structures_mesh": 0.0, "parting_N1–H2_Å": 1.35, "forming_H2–O3_Å": 1.24, "bonded": "N to 1 Ni and 2 Si; O to 2 Si"}, "after": {"eV_against_the_top_on_the_structures_mesh": -0.93, "parting_N1–H2_Å": 3.9, "forming_H2–O3_Å": 0.97, "bonded": "N to 2 Ni and 2 Si; O to 1 Si"}}, "at_the_top": {"bonds_to_the_slab_Å": {"N1–Si(s)": [1.76, 1.85], "N1–Ni(s)": [2.1], "O3–Si(s)": [1.75, 1.94]}, "own_bonds_Å": {"N1–H2": 1.35, "H2–O3": 1.24}, "bader_charge_e": -2.78, "bader_charges_e": {"N1": -1.84, "H2": 0.53, "O3": -1.47}, "work_function_eV": {"clean": 5.01, "with_it": 4.99}, "d_band_centre_of_the_bonded_atoms_when_clean_eV": -1.77, "largest_move_of_a_slab_atom_Å": 0.24, "wavenumbers_cm-1": "1483i 281 300 326 431 508 797 1075 1562", "structure_Å": "N1 0.00 0.00 0.64; H2 0.27 1.18 1.24; O3 -0.29 2.30 1.17; Si(s) 0.40 -1.64 0.14; Si(s) -1.39 1.11 0.11; Ni(s) 1.96 0.14 -0.11; Si(s) 0.54 3.36 0.05"}}, "run_times": ["a search for a fragment's poses with the learned potential PET-MAD (82 atoms): 96 s on 16 vCPUs (Intel Xeon).", "a search for a step's saddles with the learned potential PET-MAD (83 atoms): 1,088 s on 16 vCPUs (AMD EPYC).", "rev-vdW-DF2 search for a saddle and its ends in our DFT code, with the learned potential PET-MAD choosing the steps, 2 runs (83 atoms): 577 to 1,854 s each on 16 vCPUs (Intel Xeon).", "rev-vdW-DF2 relaxation of a slab in our DFT code (80 atoms): 40 s on 16 vCPUs (Intel Xeon).", "rev-vdW-DF2 single point on a slab in our DFT code, with a search for lower electronic states, 3 runs (80 to 83 atoms): 25 to 305 s each on 16 vCPUs (AMD EPYC, Intel Xeon).", "r²SCAN+rVV10 single point on a slab in our DFT code, with a search for lower electronic states, 2 runs (80 to 83 atoms): 243 to 373 s each on 16 vCPUs (Intel Xeon).", "optB88-vdW single point on a slab in our DFT code, with a search for lower electronic states, 2 runs (80 to 83 atoms): 48 to 116 s each on 16 vCPUs (Intel Xeon).", "RPBE single point on a slab in our DFT code, with a search for lower electronic states, 2 runs (80 to 83 atoms): 28 to 111 s each on 16 vCPUs (AMD EPYC, Intel Xeon).", "searches for saddles and their ends with a learned potential, and not DFT (83 atoms): 15 s on one shared H100.", "rev-vdW-DF2 force constants of an adsorbate by finite differences in our DFT code (83 atoms): 768 s on 16 vCPUs (Intel Xeon)."]}